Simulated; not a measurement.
{"formula": "Ti5Co6Al", "space_group": "Immm", "property": "plasma frequency and Fermi velocity", "method": {"name": "r²SCAN", "program": "The DFT code and BoltzTraP2 26.3.1", "known_error": "In our tests on 28 metals, its plasma frequencies missed the measured ones by 13% in the median and were mostly too high, most of all in the magnets Fe and FeSn, at 1.7 and 2.6 times the measured."}, "notes": ["BoltzTraP2 interpolated the bands from 4232 irreducible k-points. The sums over the Fermi surface are at 300 K, without spin–orbit coupling. The plasma frequency is Drude's, unscreened. All electrons are taken to have one mean free path λ, which isn't calculated. Correlations that make electrons heavier are left out.", "These are the figures of the magnetic order that is given, and can change much with that order.", "The remaining notes are on the crystal's structure and ground state.", "r²SCAN puts the magnetic metals Cr, Fe and Co too low in energy beside many of their compounds, so one that has been made can seem unstable, most of all where that element is among its competing phases.", "r²SCAN can give a metal moments that are too large, or that the real one lacks, and can choose the wrong order."], "structure": {"cell": {"a": 4.191, "b": 5.934, "c": 12.574}, "sites": [["Ti", "2a", 0, 0, 0], ["Ti", "4i", 0, 0, 0.3384], ["Ti", "4j", 0.5, 0, 0.1681], ["Co", "4h", 0, 0.2567, 0.5], ["Co", "8l", 0, 0.2472, 0.1686], ["Al", "2d", 0.5, 0, 0.5]], "relaxed_in": "r²SCAN", "starting_structure": "a calculated one from the Alexandria database"}, "values": {"plasma_frequency_eV": 2.8, "rms_fermi_velocity_1e5_m_per_s": 3.0, "resistivity_times_mean_free_path_1e-16_ohm_m2": 20.3, "lowest_plasma_frequency_eV": 2.51, "highest_plasma_frequency_eV": 3.16, "resistivity_times_mean_free_path_along_best_axis_1e-16_ohm_m2": 16.7, "resistivity_times_mean_free_path_along_worst_axis_1e-16_ohm_m2": 24.7, "spin_polarisation_of_current_percent": 76}, "ground_state": {"method": "r²SCAN", "program": "dft", "energy_above_hull_meV_per_atom": 9, "magnetic_order": "ferromagnetic"}, "notes_on_the_results": {"notes": ["The plasma frequency is 3.16 eV along b, 2.68 along a and 2.51 along c, with a root mean square of 2.80.", "The resistivity times λ is 16.7 × 10⁻¹⁶ Ω m² along b, 21.1 along a and 24.7 along c, with a harmonic mean of 20.3.", "The mean plasma frequency is 2.63 eV for the majority spin and 0.97 eV for the minority spin, which add in squares. In these sums the two spins have 0.39 and 0.04 states per eV and atom, with root-mean-square velocities of 2.97 and 3.30 × 10⁵ m/s. With one relaxation time, the current's spin polarisation is 76%, in favour of the majority spin."]}, "run_times": {"this_property": ["r²SCAN single point with band energies, 22 runs (12 atoms, 560 k-points, spin-polarised): from 23 s (bands at 93 k-points) to 46 s (bands at 320 k-points) on 16 vCPUs (AMD EPYC), summing to 13 min.", "BoltzTraP2, band interpolation and Boltzmann transport, 4 runs (12 atoms, 13 bands): from 5 s (93 irreducible k-points) to 18 s (1,513 irreducible k-points) on 4 vCPUs (AMD EPYC), summing to 35 s.", "BoltzTraP2, band interpolation and Boltzmann transport (12 atoms, 13 bands, 4,232 irreducible k-points): 91 s on 32 vCPUs (AMD EPYC).", "Together these used 4.4 vCPU-hours."]}}